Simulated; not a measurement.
{"series": "A free film of a compound in the phase monoclinic (P2₁/c) with (100) faces, 6 layers of cations thick, in a 2×1 cell, at its crystal's own lattice, bare", "what_changes": "the compound", "about": "These values are gathered from the members' own records, and the series may have further members that aren't given here. A pair of members is compared in the methods that have both. The methods disagree on it if two put it in opposite orders, each by more than any stated margin, and it's otherwise too close to tell if one is within that margin. Signs are counted likewise. A percentage is null where the mean size is within the margin. Agreement between methods doesn't show that they're right.", "quantities": [{"quantity": "the mean surface energy of its two faces, in J/m²", "methods_and_checks": ["Single points, in VASP unless another code is named, on r²SCAN+rVV10 structures that the learned potential PET-MAD searched, at 0 K with static nuclei. One-shot HSE06 is HSE06's energy and levels on r²SCAN+rVV10's orbitals, without self-consistency. r²SCAN+rVV10's bare surface energies, as means over Wulff shapes, against 17 measured on oxides, nearly all by calorimetry on powders: 28% off on average (our mark is 25%), and 7 are too large in size; the changes between them are 79% off (mark 50%), and 37 of 49 go the right way. This missed our marks. The measurements disagree too: monoclinic ZrO2 has 3.45 J/m² by its heat of solution (Radha et al., 2009), and 1.93 by that of adsorbing water (Drazin and Castro, 2015). r²SCAN+rVV10's shifts of the outer atoms, against 18 from diffraction on TiO2, Al2O3, MgO and ZnO: 64% off on average (our mark is 40%), and 12 are too large in size; 16 of 18 have the right sign. This missed our marks. A search with twice the effort, from another seed, found a lower form, by over 0.02 J/m², in 0 of 40 bare films that keep their phase. The largest gain was 0.00 J/m², or 0% of their mean surface energy. The records give the forms so found, but a film with no such start may have missed as much."], "members": [{"member": "HfO2", "r²SCAN+rVV10": 2.202, "r²SCAN": 1.965, "PBEsol": 1.815, "LDA": 2.034, "one-shot HSE06": 1.826, "HSE06": 1.822}, {"member": "ZrO2", "r²SCAN+rVV10": 1.951, "r²SCAN": 1.731, "PBEsol": 1.597, "LDA": 1.818, "one-shot HSE06": 1.626, "HSE06": 1.624}, {"member": "Hf0.5Zr0.5O2", "r²SCAN+rVV10": 2.064, "r²SCAN": 1.836, "PBEsol": 1.697, "LDA": 1.917, "one-shot HSE06": 1.717, "HSE06": 1.714}], "agreement": {"margin": 0.02, "all methods": {"on_each_member's_sign": {"agree": 3, "disagree": 0}, "on_each_pair's_order": {"agree": 3, "disagree": 0}}, "r²SCAN against r²SCAN+rVV10": {"on_each_member's_sign": {"agree": 3, "disagree": 0}, "on_each_pair's_order": {"agree": 3, "disagree": 0}, "mean_difference": -0.228, "mean_absolute_difference_as_percent_of_the_mean_size": 11.0, "mean_absolute_difference_in_changes_between_members_as_percent_of_their_mean_size": 6.8}, "PBEsol against r²SCAN+rVV10": {"on_each_member's_sign": {"agree": 3, "disagree": 0}, "on_each_pair's_order": {"agree": 3, "disagree": 0}, "mean_difference": -0.369, "mean_absolute_difference_as_percent_of_the_mean_size": 17.8, "mean_absolute_difference_in_changes_between_members_as_percent_of_their_mean_size": 13.1}, "LDA against r²SCAN+rVV10": {"on_each_member's_sign": {"agree": 3, "disagree": 0}, "on_each_pair's_order": {"agree": 3, "disagree": 0}, "mean_difference": -0.149, "mean_absolute_difference_as_percent_of_the_mean_size": 7.2, "mean_absolute_difference_in_changes_between_members_as_percent_of_their_mean_size": 13.9}, "one-shot HSE06 against r²SCAN+rVV10": {"on_each_member's_sign": {"agree": 3, "disagree": 0}, "on_each_pair's_order": {"agree": 3, "disagree": 0}, "mean_difference": -0.349, "mean_absolute_difference_as_percent_of_the_mean_size": 16.9, "mean_absolute_difference_in_changes_between_members_as_percent_of_their_mean_size": 20.3}, "HSE06 against r²SCAN+rVV10": {"on_each_member's_sign": {"agree": 3, "disagree": 0}, "on_each_pair's_order": {"agree": 3, "disagree": 0}, "mean_difference": -0.352, "mean_absolute_difference_as_percent_of_the_mean_size": 17.0, "mean_absolute_difference_in_changes_between_members_as_percent_of_their_mean_size": 21.1}}}, {"quantity": "the film's energy over the compound's usual crystal, in meV per cation", "methods_and_checks": ["Single points, in VASP unless another code is named, on r²SCAN+rVV10 structures that the learned potential PET-MAD searched, at 0 K with static nuclei. One-shot HSE06 is HSE06's energy and levels on r²SCAN+rVV10's orbitals, without self-consistency. r²SCAN+rVV10's bare surface energies, as means over Wulff shapes, against 17 measured on oxides, nearly all by calorimetry on powders: 28% off on average (our mark is 25%), and 7 are too large in size; the changes between them are 79% off (mark 50%), and 37 of 49 go the right way. This missed our marks. The measurements disagree too: monoclinic ZrO2 has 3.45 J/m² by its heat of solution (Radha et al., 2009), and 1.93 by that of adsorbing water (Drazin and Castro, 2015). r²SCAN+rVV10's shifts of the outer atoms, against 18 from diffraction on TiO2, Al2O3, MgO and ZnO: 64% off on average (our mark is 40%), and 12 are too large in size; 16 of 18 have the right sign. This missed our marks. A search with twice the effort, from another seed, found a lower form, by over 0.02 J/m², in 0 of 40 bare films that keep their phase. The largest gain was 0.00 J/m², or 0% of their mean surface energy. The records give the forms so found, but a film with no such start may have missed as much."], "members": [{"member": "HfO2", "r²SCAN+rVV10": 623.0, "r²SCAN": 556.1, "PBEsol": 513.6, "LDA": 575.5, "one-shot HSE06": 516.7, "HSE06": 515.5}, {"member": "ZrO2", "r²SCAN+rVV10": 562.1, "r²SCAN": 498.7, "PBEsol": 460.0, "LDA": 523.7, "one-shot HSE06": 468.5, "HSE06": 467.9}, {"member": "Hf0.5Zr0.5O2", "r²SCAN+rVV10": 589.2, "r²SCAN": 524.0, "PBEsol": 484.3, "LDA": 547.3, "one-shot HSE06": 490.3, "HSE06": 489.4}], "agreement": {"margin": 3.0, "all methods": {"on_each_member's_sign": {"agree": 3, "disagree": 0}, "on_each_pair's_order": {"agree": 3, "disagree": 0}}, "r²SCAN against r²SCAN+rVV10": {"on_each_member's_sign": {"agree": 3, "disagree": 0}, "on_each_pair's_order": {"agree": 3, "disagree": 0}, "mean_difference": -65.2, "mean_absolute_difference_as_percent_of_the_mean_size": 11.0, "mean_absolute_difference_in_changes_between_members_as_percent_of_their_mean_size": 5.7}, "PBEsol against r²SCAN+rVV10": {"on_each_member's_sign": {"agree": 3, "disagree": 0}, "on_each_pair's_order": {"agree": 3, "disagree": 0}, "mean_difference": -105.0, "mean_absolute_difference_as_percent_of_the_mean_size": 17.8, "mean_absolute_difference_in_changes_between_members_as_percent_of_their_mean_size": 12.0}, "LDA against r²SCAN+rVV10": {"on_each_member's_sign": {"agree": 3, "disagree": 0}, "on_each_pair's_order": {"agree": 3, "disagree": 0}, "mean_difference": -42.6, "mean_absolute_difference_as_percent_of_the_mean_size": 7.2, "mean_absolute_difference_in_changes_between_members_as_percent_of_their_mean_size": 14.9}, "one-shot HSE06 against r²SCAN+rVV10": {"on_each_member's_sign": {"agree": 3, "disagree": 0}, "on_each_pair's_order": {"agree": 3, "disagree": 0}, "mean_difference": -99.6, "mean_absolute_difference_as_percent_of_the_mean_size": 16.8, "mean_absolute_difference_in_changes_between_members_as_percent_of_their_mean_size": 20.9}, "HSE06 against r²SCAN+rVV10": {"on_each_member's_sign": {"agree": 3, "disagree": 0}, "on_each_pair's_order": {"agree": 3, "disagree": 0}, "mean_difference": -101.0, "mean_absolute_difference_as_percent_of_the_mean_size": 17.0, "mean_absolute_difference_in_changes_between_members_as_percent_of_their_mean_size": 21.8}}}, {"quantity": "the film's gap, in eV", "methods_and_checks": ["Single points, in VASP unless another code is named, on r²SCAN+rVV10 structures that the learned potential PET-MAD searched, at 0 K with static nuclei. One-shot HSE06 is HSE06's energy and levels on r²SCAN+rVV10's orbitals, without self-consistency. The crystals' ionisation energies in HSE06, one-shot or self-consistent, against 9 from photoemission on oxides and GaN: 7% off on average (our mark is 10%), and 3 are too large in size; the changes between them are 71% off (mark 50%), and 24 of 27 go the right way. This missed our marks. A search with twice the effort, from another seed, found a lower form, by over 0.02 J/m², in 0 of 40 bare films that keep their phase. The largest gain was 0.00 J/m², or 0% of their mean surface energy. The records give the forms so found, but a film with no such start may have missed as much. One-shot gaps are wider than self-consistent ones by 10% in TiO2, 32% in CeO2, and within 5% of them in our other compounds that had both."], "members": [{"member": "HfO2", "r²SCAN+rVV10": 4.19, "one-shot HSE06": 5.38, "HSE06": 5.25}, {"member": "ZrO2", "r²SCAN+rVV10": 3.93, "one-shot HSE06": 5.1, "HSE06": 4.99}, {"member": "Hf0.5Zr0.5O2", "r²SCAN+rVV10": 3.99, "one-shot HSE06": 5.17, "HSE06": 5.05}], "agreement": {"margin": 0.05, "all methods": {"on_each_member's_sign": {"agree": 3, "disagree": 0}, "on_each_pair's_order": {"agree": 3, "disagree": 0}}, "one-shot HSE06 against r²SCAN+rVV10": {"on_each_member's_sign": {"agree": 3, "disagree": 0}, "on_each_pair's_order": {"agree": 3, "disagree": 0}, "mean_difference": 1.18, "mean_absolute_difference_as_percent_of_the_mean_size": 29.2, "mean_absolute_difference_in_changes_between_members_as_percent_of_their_mean_size": 7.7}, "HSE06 against r²SCAN+rVV10": {"on_each_member's_sign": {"agree": 3, "disagree": 0}, "on_each_pair's_order": {"agree": 3, "disagree": 0}, "mean_difference": 1.06, "mean_absolute_difference_as_percent_of_the_mean_size": 26.3, "mean_absolute_difference_in_changes_between_members_as_percent_of_their_mean_size": 0.0}}}, {"quantity": "the crystal's ionisation energy through the film's faces, as their mean, in eV", "methods_and_checks": ["Single points, in VASP unless another code is named, on r²SCAN+rVV10 structures that the learned potential PET-MAD searched, at 0 K with static nuclei. One-shot HSE06 is HSE06's energy and levels on r²SCAN+rVV10's orbitals, without self-consistency. The crystals' ionisation energies in HSE06, one-shot or self-consistent, against 9 from photoemission on oxides and GaN: 7% off on average (our mark is 10%), and 3 are too large in size; the changes between them are 71% off (mark 50%), and 24 of 27 go the right way. This missed our marks. A search with twice the effort, from another seed, found a lower form, by over 0.02 J/m², in 0 of 40 bare films that keep their phase. The largest gain was 0.00 J/m², or 0% of their mean surface energy. The records give the forms so found, but a film with no such start may have missed as much. One-shot gaps are wider than self-consistent ones by 10% in TiO2, 32% in CeO2, and within 5% of them in our other compounds that had both."], "members": [{"member": "HfO2", "r²SCAN+rVV10": 7.93, "one-shot HSE06": 8.67, "HSE06": 8.67}, {"member": "ZrO2", "r²SCAN+rVV10": 7.78, "one-shot HSE06": 8.51, "HSE06": 8.52}, {"member": "Hf0.5Zr0.5O2", "r²SCAN+rVV10": 7.83, "one-shot HSE06": 8.57, "HSE06": 8.57}], "agreement": {"margin": 0.05, "all methods": {"on_each_member's_sign": {"agree": 3, "disagree": 0}, "on_each_pair's_order": {"agree": 2, "disagree": 0, "too_close_to_tell": 1}}, "one-shot HSE06 against r²SCAN+rVV10": {"on_each_member's_sign": {"agree": 3, "disagree": 0}, "on_each_pair's_order": {"agree": 2, "disagree": 0, "too_close_to_tell": 1}, "mean_difference": 0.737, "mean_absolute_difference_as_percent_of_the_mean_size": 9.4, "mean_absolute_difference_in_changes_between_members_as_percent_of_their_mean_size": 6.7}, "HSE06 against r²SCAN+rVV10": {"on_each_member's_sign": {"agree": 3, "disagree": 0}, "on_each_pair's_order": {"agree": 2, "disagree": 0, "too_close_to_tell": 1}, "mean_difference": 0.74, "mean_absolute_difference_as_percent_of_the_mean_size": 9.4, "mean_absolute_difference_in_changes_between_members_as_percent_of_their_mean_size": 0.0}}}, {"quantity": "the mean surface stress, in N/m", "methods_and_checks": ["Single points, in VASP unless another code is named, on r²SCAN+rVV10 structures that the learned potential PET-MAD searched, at 0 K with static nuclei. One-shot HSE06 is HSE06's energy and levels on r²SCAN+rVV10's orbitals, without self-consistency. It hasn't been checked against measurements. A search with twice the effort, from another seed, found a lower form, by over 0.02 J/m², in 0 of 40 bare films that keep their phase. The largest gain was 0.00 J/m², or 0% of their mean surface energy. The records give the forms so found, but a film with no such start may have missed as much."], "members": [{"member": "HfO2", "r²SCAN+rVV10": 0.19}, {"member": "ZrO2", "r²SCAN+rVV10": 0.04}, {"member": "Hf0.5Zr0.5O2", "r²SCAN+rVV10": 0.11}]}]}